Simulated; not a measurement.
{"formula": "Cs2SrMgF6", "space_group": "P4/mmm", "property": "Bader charges", "method": {"name": "r²SCAN, with Bader's analysis of the density", "program": "our DFT code", "known_error": "In our tests on over 100 crystals, our DFT code's and VASP's mean charges of an element differed by 0.01 e in the median, and by about 0.3 e at most, in perchlorates, where our DFT code's match a calculation with all the electrons."}, "notes": ["A Bader charge is not an oxidation state: in a salt it's usually smaller, and in an alloy it also counts how the atoms share the space.", "Our own script averages the atoms' charges, and gives any maximum of the density on a bond between two like atoms of a non-metal or metalloid to those atoms.", "The remaining notes are on the crystal's structure and ground state.", "The gap of a halide in r²SCAN is typically 25 to 35% too narrow, by our tests."], "structure": {"cell": {"a": 4.571, "c": 8.759}, "sites": [["Cs", "2g", 0, 0, 0.2659], ["Sr", "1c", 0.5, 0.5, 0], ["Mg", "1d", 0.5, 0.5, 0.5], ["F", "2e", 0, 0.5, 0.5], ["F", "2f", 0, 0.5, 0], ["F", "2h", 0.5, 0.5, 0.2817]], "relaxed_in": "r²SCAN", "starting_structure": "a calculated one from the Alexandria database"}, "values": {"mean_charges_e": {"Cs": 0.91, "Sr": 1.69, "Mg": 1.8, "F": -0.88}, "mean_basin_volumes_Å3": {"Cs": 32.4, "Sr": 15.8, "Mg": 5.3, "F": 16.2}}, "ground_state": {"method": "r²SCAN", "program": "our DFT code", "energy_above_hull_meV_per_atom": 76, "magnetic_order": "none"}, "run_times": {"this_property": ["Our DFT code, r²SCAN single point with Bader charges (10 atoms, 192 k-points): 5 s on 4 vCPUs (AMD EPYC)."]}}